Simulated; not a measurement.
{"formula": "TlZnMoF6", "space_group": "Imma", "property": "altermagnetism and spin splitting", "method": {"name": "r²SCAN+U (U = 2.7 eV on Mo)", "program": "dft", "known_error": "Its classing of a given order agreed with a second analysis for all 137 antiferromagnets in our tests, and r²SCAN overstated the largest splitting by 40% in the one metal that we set against photoemission (Yang et al., arXiv:2405.12575)."}, "notes": ["These values belong to the calculated collinear order, which may well not be the real one, and another order would have others.", "The remaining notes are on the crystal's structure and ground state.", "The gap in r²SCAN+U may be too narrow, but a U on Mo or W can also open a gap in a crystal that is really a metal.", "r²SCAN+U can choose the wrong magnetic order, or give one to a crystal that really has none."], "caution": "Some of these results are doubtful; see the notes after them.", "values": {"is_altermagnet": true, "largest_spin_moment_within_a_sphere_μB": 1.74, "wave_type": "d", "mean_splitting_in_the_top_1_eV_of_filled_states_eV": 0.017, "mean_splitting_in_the_bottom_1_eV_of_empty_states_eV": 0.002, "largest_splitting_in_those_filled_states_eV": 0.085, "is_clearly_below_other_sorts_of_order": false, "best_other_order_less_best_altermagnet_meV_per_magnetic_atom": -0.1}, "structure": {"cell": {"a": 7.404, "b": 7.649, "c": 10.774}, "sites": [["Tl", "4e", 0, 0.25, 0.5434], ["Zn", "4c", 0.25, 0.25, 0.25], ["Mo", "4a", 0, 0, 0], ["F", "4e", 0, 0.25, 0.3058], ["F", "4e", 0, 0.25, 0.9245], ["F", "16j", 0.2112, 0.0651, 0.1153]], "relaxed_in": "r²SCAN+U (U = 2.7 eV on Mo)", "starting_structure": "a calculated one from the Alexandria database"}, "ground_state": {"method": "r²SCAN+U", "program": "dft", "energy_above_hull_meV_per_atom": 9, "magnetic_order": "antiferromagnetic"}, "notes_on_the_results": {"notes": ["In the calculated order, spins are opposed in all of the Mo–Mo pairs at 3.82 Å. The real crystal's pattern can be another.", "It is an altermagnet, of d-wave type. No translation or inversion takes one spin's atoms to the other's, but a twofold rotation does. So the two spins' bands are split, with a sign that changes across two surfaces through Γ. Of the orders that were searched, the best that isn't an altermagnet lies within 0.5 meV per Mo of it, which is too close to rank. That compares the best order of each sort on the structure and k-points of the search's rougher runs, and so leaves out what each gains by relaxing. An order that alternates from cell to cell is no altermagnet. For each of the 4 distinct ways to double the cell, the one that is most like this order was also run, with no atom moved from this order's own relaxed structure. The lowest of those, which alternates across the (001) planes, lies within 0.5 meV per Mo of it, which is too close to rank. The energy that is given for the best other order counts the lowest of the doubled cells too.", "The splittings leave out spin–orbit coupling, and are between each band and the same band of the other spin at its k-point. A mean splitting is over a mesh of 251 k-points that is skewed to keep off the planes where symmetry allows no splitting. The largest splitting found in the top 1 eV of the filled states is 0.085 eV, between −0.09 and 0.00 eV from the valence top, at the zone-boundary point k = (0, 0.5, 0.5). Bands are paired in order of energy, which understates a splitting where they cross. Here k is in the reciprocal axes of the conventional cell."]}, "run_times": {"this_property": ["r²SCAN+U single point with band energies (18 atoms, 5×5×5 k-mesh, bands at 125 k-points, spin-polarised): 22 s on 16 vCPUs (AMD EPYC).", "r²SCAN+U single point, 5 runs (spin-polarised): from 19 s (18 atoms, 4×4×4 k-mesh) to 27 s (36 atoms, 32 k-points) on 16 vCPUs, summing to 1.8 min.", "Together these used 35 vCPU-minutes."]}}